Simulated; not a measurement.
{"formula": "Sr2B5O9Cl", "space_group": "Pnn2", "property": "orbital make-up of the electronic states", "method": {"name": "r²SCAN, with Löwdin's projections of the states", "program": "our DFT code", "known_error": "In our tests on 61 crystals, our DFT code and VASP agreed within 0.05 eV on a centre and 1 point on a share nine times in ten, but another choice of orbitals often changes a share by 10 to 60% of itself, and typically moves a centre by 0.1 eV, or by 0.3 for an early metal's d and 0.7 for a metal's p."}, "notes": ["Our DFT code projects the states on free atoms' orbitals, made orthogonal by Löwdin's method, and our own script averages over energy, so counts and shares are approximate.", "A shell's centre is the mean energy of the middle 80% of its filled states, over all its element's atoms, and its marks are the means around their 10% and 90% points. Its count includes its share of the bonds, so a formally empty shell has one too.", "What a shell has below the lowest energy that is counted, as in the 2s bands of N, O and F, is left out, so its count can be short.", "Energies are from the valence-band top, and states are counted down to −12 eV. A shell may have gaps between its marks, so its centre is a mean and needn't be a level. Weight in a distant band can pull a mark far out, and the centre too.", "The shares of the highest filled and the lowest empty state are means over any states that are degenerate with them. Those within 0.3 eV can differ, since a flatter band nearby can outweigh that state.", "The empty d shell of Sr is projected on for the shares, and not for the counts.", "The d shell of Sr is wide enough to take in part of the neighbours' states, so its weight in the filled states can be too high.", "The remaining notes are on the crystal's structure and ground state.", "The gap in r²SCAN is typically 20 to 30% too narrow, by our tests."], "caution": "Some of these results are doubtful; see the notes after them.", "structure": {"cell": {"a": 11.324, "b": 11.422, "c": 6.5}, "sites": [["Sr", "4c", 0.0468, 0.2476, 0], ["Sr", "4c", 0.2411, 0.4727, 0.3375], ["B", "4c", 0.0045, 0.7495, 0.4664], ["B", "4c", 0.1765, 0.7267, 0.6942], ["B", "4c", 0.2044, 0.8122, 0.3417], ["B", "4c", 0.2174, 0.2058, 0.5244], ["B", "4c", 0.2354, 0.0357, 0.3011], ["O", "4c", 0.0483, 0.7172, 0.6524], ["O", "4c", 0.0765, 0.7894, 0.313], ["O", "4c", 0.1128, 0.2633, 0.4213], ["O", "4c", 0.1826, 0.7548, 0.912], ["O", "4c", 0.2096, 0.076, 0.4925], ["O", "4c", 0.2236, 0.2202, 0.7451], ["O", "4c", 0.2316, 0.8165, 0.5631], ["O", "4c", 0.2346, 0.6135, 0.6467], ["O", "4c", 0.2349, 0.9224, 0.2398], ["Cl", "2a", 0, 0, 0.895], ["Cl", "2b", 0, 0.5, 0.1438]], "relaxed_in": "r²SCAN", "starting_structure": "a measured one from the Crystallography Open Database"}, "values": {"filled_shells": {"B 2p": {"electrons_per_atom": 1.1, "centre_eV": -5.02, "lower_mark_eV": -7.4, "upper_mark_eV": -2.2}, "O 2p": {"electrons_per_atom": 5.0, "centre_eV": -2.84, "lower_mark_eV": -7.1, "upper_mark_eV": -0.5}, "Cl 3p": {"electrons_per_atom": 5.8, "centre_eV": -1.44, "lower_mark_eV": -2.0, "upper_mark_eV": -0.9}}, "shares_within_0.3_eV_of_the_valence_band_top_percent": {"O 2p": 95, "Sr 4d": 1, "B 2p": 1, "Cl 3p": 1, "the rest": 2}, "shares_within_0.3_eV_of_the_conduction_band_bottom_percent": {"Sr 4d": 21, "O 2p": 2, "B 2p": 2, "Cl 3p": 1, "the rest": 74}, "shares_of_the_highest_filled_state_percent": {"O 2p": 96, "Sr 4d": 2, "B 2p": 1, "the rest": 1}, "shares_of_the_lowest_empty_state_percent": {"Sr 4d": 18, "O 2p": 1, "B 2p": 1, "the rest": 80}}, "ground_state": {"method": "r²SCAN", "program": "our DFT code", "energy_above_hull_meV_per_atom": 0, "magnetic_order": "none"}, "notes_on_the_results": {"notes": ["The rest of the states lies in shells that aren't named, such as most elements' outer s, or in no orbital, as between the atoms. At the conduction-band bottom it is so large that the named shells are a poor description. Most metals' empty p shells aren't projected on, so their neighbours' counts and shares take in part of that weight."]}, "run_times": {"this_property": ["Our DFT code, r²SCAN single point with density of states, 2 runs (68 atoms, 36 k-points, 225-point k-mesh for the density of states): 5.7 to 5.8 min each on 16 vCPUs (AMD EPYC).", "Of these, the runs added for the analysis of the shells (methods run: r²SCAN) used 91 vCPU-minutes.", "Of these, the runs added for the analysis of the band edges (methods run: r²SCAN) used 93 vCPU-minutes.", "A calculation may also rest on runs that weren't added for it."]}}